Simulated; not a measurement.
{"formula": "TaW3", "space_group": "Cmcm", "property": "phonon spectrum", "method": {"name": "harmonic phonons by finite displacements in r²SCAN", "program": "The DFT code for the forces and phonopy 4.13 for the dynamical matrices, with our own scripts for the force constants, their interpolation and the sums", "known_error": "In our tests on crystals that r²SCAN makes metals without moments, the entropy at 298 K was typically 2% from the measured one and at worst 13% too low (13 crystals), the highest optical frequency at Γ, without any longitudinal shift, typically 4% and at worst 14% (14), and the zone's boundary wasn't tested. Those tests had phonopy's usual interpolation, and not this one, which hasn't been tested against measurement. It's least sure for the softest sound waves, which it can make too stiff or too soft, and so for the displacements, above all in layers, chains or molecules."}, "notes": ["The force constants are from frozen waves at 8 distinct wavevectors, on a superlattice that is at least 12 Å across.", "The electrons are smeared by 0.15 eV, which weakens any anomaly that comes from the Fermi surface.", "The sums over the modes are given whether or not the crystal survives to each temperature, and leave out anharmonicity, thermal expansion and the electrons' part.", "The k-points can move a metal's low modes far: in our tests a denser mesh raised one by half in one metal, and made a large imaginary one real in another.", "An instability that the Fermi surface causes between the calculated wavevectors could be missed, as could a weak one to a uniform strain.", "The Debye temperature is that of a Debye spectrum with the same mean frequency, and can lie far from the usual one, which rests on the sound waves.", "Wavevectors q are in the reciprocal axes of the conventional cell. After ≡ comes the shortest equivalent one.", "The values leave out spin–orbit coupling."], "values": {"has_imaginary_modes": false, "highest_frequency_cm-1": 220, "optical_frequencies_at_gamma_cm-1": [143, 149, 150, 152, 152, 154, 158, 162, 163, 164, 164, 164, 191, 193, 193, 202, 207, 210, 211, 212, 216], "frequencies_at_zone_boundary_cm-1": {"q = (1/2, 1/2, 0)": [87, 88, 89, 90, 141, 145, 150, 151, 155, 158, 162, 163, 176, 177, 177, 182, 183, 187, 191, 199, 200, 206, 208, 214], "q = (0, 0, 1/2)": [95, 95, 104, 104, 150, 150, 151, 151, 154, 154, 156, 156, 163, 163, 176, 176, 184, 184, 204, 204, 213, 213, 218, 218], "q = (1, 0, 0) ≡ (0, 1, 0)": [96, 96, 104, 104, 126, 127, 133, 134, 162, 162, 173, 173, 179, 179, 179, 181, 183, 183, 184, 186, 202, 208, 209, 210], "q = (1, 0, 1/2) ≡ (0, 1, 1/2)": [125, 125, 126, 126, 132, 132, 133, 133, 152, 152, 154, 154, 164, 164, 166, 166, 198, 198, 200, 200, 201, 201, 208, 208], "q = (1/2, 1/2, 1/2)": [127, 127, 128, 128, 130, 130, 133, 133, 157, 157, 167, 167, 171, 171, 176, 176, 188, 188, 194, 194, 201, 201, 214, 214]}, "dispersion_cm-1": {"(ζ, 0, 0)": {"ζ = 0": [0, 0, 0, 143, 149, 151, 152, 152, 154, 158, 162, 163, 164, 164, 164, 191, 193, 193, 202, 207, 210, 211, 212, 216], "ζ = 1/4*": [32, 32, 67, 138, 139, 144, 145, 152, 152, 155, 162, 164, 169, 177, 178, 187, 187, 195, 200, 202, 207, 208, 211, 214], "ζ = 1/2*": [65, 66, 123, 125, 125, 125, 129, 157, 157, 165, 170, 172, 172, 175, 178, 179, 187, 189, 192, 197, 198, 203, 205, 216], "ζ = 3/4*": [97, 99, 107, 107, 110, 110, 157, 158, 164, 167, 168, 168, 174, 174, 176, 179, 182, 185, 188, 189, 194, 205, 206, 217], "ζ = 1": [96, 96, 104, 104, 126, 127, 133, 134, 162, 162, 173, 173, 179, 179, 179, 181, 183, 183, 184, 186, 202, 208, 209, 210]}, "(0, ζ, 0)": {"ζ = 0": [0, 0, 0, 143, 149, 151, 152, 152, 154, 158, 162, 163, 164, 164, 164, 191, 193, 193, 202, 207, 210, 211, 212, 216], "ζ = 1/4*": [22, 27, 45, 139, 144, 147, 151, 153, 154, 154, 159, 159, 163, 172, 172, 191, 192, 194, 202, 205, 208, 209, 212, 214], "ζ = 1/2*": [47, 53, 89, 131, 137, 137, 141, 144, 145, 161, 163, 166, 166, 177, 177, 186, 190, 195, 198, 202, 204, 207, 207, 214], "ζ = 3/4*": [72, 80, 116, 123, 128, 130, 131, 136, 137, 167, 172, 173, 175, 179, 179, 179, 184, 190, 190, 195, 202, 204, 208, 214], "ζ = 1": [96, 96, 104, 104, 126, 127, 133, 134, 162, 162, 173, 173, 179, 179, 179, 181, 183, 183, 184, 186, 202, 208, 209, 210]}, "(0, 0, ζ)": {"ζ = 0": [0, 0, 0, 143, 149, 151, 152, 152, 154, 158, 162, 163, 164, 164, 164, 191, 193, 193, 202, 207, 210, 211, 212, 216], "ζ = 1/8*": [23, 27, 45, 144, 147, 151, 151, 153, 153, 154, 160, 160, 160, 162, 167, 193, 194, 197, 205, 205, 208, 210, 212, 217], "ζ = 1/4*": [47, 54, 89, 136, 139, 147, 151, 152, 152, 155, 157, 157, 160, 163, 169, 186, 196, 197, 202, 205, 210, 212, 213, 220], "ζ = 3/8*": [72, 80, 117, 124, 128, 150, 151, 151, 151, 154, 155, 156, 158, 172, 174, 179, 186, 191, 201, 206, 212, 213, 216, 220], "ζ = 1/2": [95, 95, 104, 104, 150, 150, 151, 151, 154, 154, 156, 156, 163, 163, 176, 176, 184, 184, 204, 204, 213, 213, 218, 218]}}, "density_of_states": {"bin_width_cm-1": 20, "percent_of_modes": [0, 0, 1, 2, 3, 6, 10, 22, 22, 15, 19, 0]}, "mean_frequency_cm-1": 163, "mean_frequency_by_element_cm-1": {"Ta": 166, "W": 162}, "debye_temperature_of_the_mean_frequency_K": 312, "widest_gap_cm-1": 0, "zero_point_energy_meV_per_atom": 30.3, "vibrational_free_energy_meV_per_atom": {"50 K": 30, "100 K": 27, "200 K": 9, "298 K": -19, "600 K": -150, "1000 K": -384}, "vibrational_entropy_J_per_K_mol_atoms": {"50 K": 2.1, "100 K": 9.7, "200 K": 23.3, "298 K": 32.5, "600 K": 49.5, "1000 K": 62.1}, "isochoric_heat_capacity_J_per_K_mol_atoms": {"50 K": 5.9, "100 K": 16.1, "200 K": 22.2, "298 K": 23.6, "600 K": 24.6, "1000 K": 24.8}, "isochoric_specific_heat_at_298_K_J_per_g_K": 0.129, "mean_on_site_force_constant_N_per_m": {"Ta": 312, "W": 297}, "rms_displacement_along_one_axis_at_298_K_Å": {"Ta": 0.047, "W": 0.047}, "rms_displacement_along_one_axis_at_0_K_Å": {"Ta": 0.025, "W": 0.025}, "rms_displacement_by_axis_at_298_K_Å": {"Ta": {"a": 0.047, "b": 0.047, "c": 0.047}, "W": {"a": 0.047, "b": 0.047, "c": 0.047}}}, "structure": {"cell": {"a": 6.389, "b": 9.036, "c": 4.521}, "sites": [["Ta", "4c", 0, 0.1243, 0.25], ["W", "4c", 0, 0.6257, 0.25], ["W", "8g", 0.2473, 0.3749, 0.25]], "relaxed_in": "r²SCAN", "starting_structure": "a calculated one from the Alexandria database"}, "ground_state": {"method": "r²SCAN", "program": "dft", "energy_above_hull_meV_per_atom": 8, "magnetic_order": "none"}, "notes_on_the_results": {"notes": ["For the interpolation, each force constant is shared among its pair's periodic images, with weights that fall as the seventh power of their distance, and the shares are then adjusted to meet Born and Huang's conditions of rotational invariance and zero stress. That leaves the modes at the superlattice's own wavevectors as they were calculated.", "The zone's boundary is listed only where a wave doubles the cell. The softest mode there has 58% of its kinetic energy on W and 42% on Ta, and moves the atoms mostly along c.", "The spectrum has no gap wider than 6 cm⁻¹.", "The dispersion's lines are in the reciprocal axes of the conventional cell, and run from Γ up to the wave that doubles the primitive cell. A point with * is interpolated, which is least sure for the lowest branches, and can make a real mode imaginary, or an imaginary one real."]}, "run_times": {"this_property": ["r²SCAN single point (8 atoms, 720 k-points): 25 s on 4 vCPUs (AMD EPYC).", "r²SCAN single point, 48 runs: from 22 s (8 atoms, 720 k-points) to 2.3 min (32 atoms, 180 k-points) on 16 vCPUs (AMD EPYC), summing to 59 min.", "phonopy, phonon spectrum and thermal properties from given force constants (8 atoms): 2 s on 4 vCPUs (Intel Xeon).", "phonopy, phonon spectrum and thermal properties from given force constants (8 atoms): 1 s on 1 vCPU (Intel Xeon).", "phonopy, phonon density of states from given force constants (8 atoms): 1 s on 1 vCPU (Intel Xeon).", "phonopy, phonon dispersion from given force constants (8 atoms): 1 s on 1 vCPU (Intel Xeon).", "Together these used 16 vCPU-hours."]}}